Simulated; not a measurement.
{"material": "MoSeS on MoSSe", "family": "stacked monolayers of transition-metal dichalcogenides", "design": {"first": "MoSSe", "second": "MoSeS"}, "what": "The band offsets of one monolayer on another. The barrier for an electron is the second sheet's conduction edge less the first's, and for a hole the first's valence edge less the second's. Where a sheet's two faces are of different elements, the one named last faces the other sheet. A polar sheet's free structure may be given either way up. No sheet's stability was tested. Structures are Cartesian, in Å.", "method": "Each free sheet is relaxed in r²SCAN+rVV10 within its structure type, after a rough relaxation in PBEsol. Its band edges against the vacuum are HSE06's, with r²SCAN's shift by spin–orbit coupling. A slightly strained common cell, relaxed in r²SCAN+rVV10, adds the dipole that joining makes. It stands for a twisted or incommensurate stack, on which the spacing and binding depend. The sheets' mixing of states and screening of each other are left out, as are excitons, and an alloy is one ordered cell. All is in VASP, without spin polarisation.", "check_against_measurements": {"summary": "Five measured barriers for electrons, all between dichalcogenides of Mo, W or Pt, were missed by 0.07 eV on average, and the difference between two that share a sheet by 0.13 eV, against 0.29 for predicting no change. Three are differences of excitons' energies that neglect their binding, so are probably too small (Baranowski 2017, Catanzaro 2023, Zhao 2024), one is converted from a valence offset (Li 2021, with Goryca 2019's gaps), and the only one from tunnelling spectra was missed by 0.26 eV (Zhang 2025). No polar sheet, no sheet of Zr, Hf or Pd, and no gap or binding energy was checked.", "properties": {"barrier for electrons": {"bar": "missed, with only five measured junctions and four independent changes, where it asks for six of each (their error in a change was 0.13 eV, against 0.29 for predicting none)", "least_change_taken_as_resolved": "0.3 eV"}}, "failed": {"barrier for holes": "an error in a change of 1.12 eV, against a bar of 0.35 and 1.07 for predicting no change, mostly through three doubtful measurements among nine"}}, "first": {"name": "MoSSe", "formula": "MoSeS", "structure_type": "trigonal prisms, like MoS₂", "edges_against_the_facing_vacuum_eV": {"r2SCAN": {"valence": -5.475, "conduction": -3.816}, "HSE06": {"valence": -5.696, "conduction": -3.662}, "HSE06_with_spin_orbit_shift": {"valence": -5.606, "conduction": -3.668}}, "edges_in_this_cell's_zone": ["K", "K"], "gap_eV": 1.938, "least_direct_gap_eV": 1.938, "vacuum_rise_from_far_to_facing_side_eV": -0.748, "before_relaxing": {"symbols": ["S", "Mo", "Se"], "cell": [[3.1571, 0.0, 0.0], [-1.57855, 2.734129, 0.0], [0.0, 0.0, 17.374148]], "positions": [[-0.0, 1.822753, 7.0], [0.0, 0.0, 8.576602], [-0.0, 1.822753, 10.374148]]}, "relaxed": {"symbols": ["S", "Mo", "Se"], "cell": [[3.239897, 0.0, 0.0], [-1.619949, 2.805833, 0.0], [0.0, 0.0, 17.215508]], "positions": [[-0.0, 1.870555, 7.0], [-0.0, 0.0, 8.522285], [-0.0, 1.870555, 10.215508]]}}, "second": {"name": "MoSeS", "formula": "MoSeS", "structure_type": "trigonal prisms, like MoS₂", "edges_against_the_facing_vacuum_eV": {"r2SCAN": {"valence": -6.197, "conduction": -4.538}, "HSE06": {"valence": -6.444, "conduction": -4.41}, "HSE06_with_spin_orbit_shift": {"valence": -6.354, "conduction": -4.416}}, "edges_in_this_cell's_zone": ["K", "K"], "gap_eV": 1.938, "least_direct_gap_eV": 1.938, "vacuum_rise_from_far_to_facing_side_eV": 0.748, "before_relaxing": {"symbols": ["S", "Mo", "Se"], "cell": [[3.1571, 0.0, 0.0], [-1.57855, 2.734129, 0.0], [0.0, 0.0, 17.374148]], "positions": [[-0.0, 1.822753, 7.0], [0.0, 0.0, 8.576602], [-0.0, 1.822753, 10.374148]]}, "relaxed": {"symbols": ["S", "Mo", "Se"], "cell": [[3.239897, 0.0, 0.0], [-1.619949, 2.805833, 0.0], [0.0, 0.0, 17.215508]], "positions": [[-0.0, 1.870555, 7.0], [-0.0, 0.0, 8.522285], [-0.0, 1.870555, 10.215508]]}}, "alignment": "type II, with electrons in MoSeS and holes in MoSSe, 1.26 eV apart", "barriers_from_first_into_second_eV": {"electron": -0.677, "hole": 0.677}, "stack": {"principal_strains": [[0.0, -0.0], [0.0, -0.0]], "spacing_A": 3.489, "rigid_binding_meV_per_A2": 17.59, "rise_of_second_sheet_by_the_dipole_eV": 0.071, "before_relaxing": {"symbols": ["S", "Mo", "Se", "S", "Mo", "Se", "S", "Mo", "Se", "S", "Mo", "Se", "S", "Mo", "Se", "S", "Mo", "Se", "S", "Mo", "Se", "S", "Mo", "Se", "S", "Mo", "Se", "S", "Mo", "Se", "S", "Mo", "Se", "S", "Mo", "Se", "S", "Mo", "Se", "S", "Mo", "Se"], "cell": [[8.571961, 0.0, 0.0], [-4.28598, 7.423537, 0.0], [0.0, 0.0, 23.770016]], "positions": [[3.673698, 0.707004, 7.0], [5.510546, 1.060505, 8.522285], [3.673698, 0.707004, 10.215508], [3.061415, 3.88852, 7.0], [4.898264, 4.242021, 8.522285], [3.061415, 3.88852, 10.215508], [0.612283, 1.767509, 7.0], [2.449132, 2.121011, 8.522285], [0.612283, 1.767509, 10.215508], [2.449132, 7.070036, 7.0], [0.0, 0.0, 8.522285], [2.449132, 7.070036, 10.215508], [0.0, 4.949025, 7.0], [1.836849, 5.302526, 8.522285], [0.0, 4.949025, 10.215508], [6.12283, 2.828014, 7.0], [-0.612283, 3.181516, 8.522285], [6.12283, 2.828014, 10.215508], [-3.061414, 6.00953, 7.0], [-1.224566, 6.363032, 8.522285], [-3.061414, 6.00953, 10.215508], [5.208263, 0.877004, 13.554508], [6.432829, 2.291011, 15.076793], [5.208263, 0.877004, 16.770016], [2.759132, 2.998015, 13.554508], [3.983698, 4.412021, 15.076793], [2.759132, 2.998015, 16.770016], [-2.139131, 7.240036, 13.554508], [3.371415, 1.230505, 15.076793], [-2.139131, 7.240036, 16.770016], [0.31, 5.119025, 13.554508], [1.534566, 6.533032, 15.076793], [0.31, 5.119025, 16.770016], [-0.302283, 1.937509, 13.554508], [0.922283, 3.351516, 15.076793], [-0.302283, 1.937509, 16.770016], [3.371415, 6.17953, 13.554508], [0.31, 0.17, 15.076793], [3.371415, 6.17953, 16.770016], [5.820546, 4.05852, 13.554508], [-1.526849, 5.472526, 15.076793], [5.820546, 4.05852, 16.770016]]}, "relaxed": {"symbols": ["S", "Mo", "Se", "S", "Mo", "Se", "S", "Mo", "Se", "S", "Mo", "Se", "S", "Mo", "Se", "S", "Mo", "Se", "S", "Mo", "Se", "S", "Mo", "Se", "S", "Mo", "Se", "S", "Mo", "Se", "S", "Mo", "Se", "S", "Mo", "Se", "S", "Mo", "Se", "S", "Mo", "Se"], "cell": [[8.571961, 0.0, 0.0], [-4.28598, 7.423537, 0.0], [0.0, 0.0, 23.923061]], "positions": [[3.673753, 0.708313, 7.000201], [5.510274, 1.060299, 8.522877], [3.673965, 0.707885, 10.219682], [3.062546, 3.887897, 7.000024], [4.898866, 4.242165, 8.523265], [3.062647, 3.890661, 10.216384], [0.612179, 1.766096, 7.0], [2.449676, 2.121411, 8.522886], [0.615376, 1.767285, 10.216283], [2.450449, 7.070385, 7.000024], [3.1e-05, -0.000272, 8.524024], [2.447283, 7.07179, 10.218486], [-4.8e-05, 4.949028, 7.000844], [1.837111, 5.303052, 8.522566], [-0.001917, 4.947922, 10.213024], [6.12172, 2.827541, 7.000158], [-0.61239, 3.180432, 8.522398], [6.122797, 2.825532, 10.218716], [-3.062414, 6.010443, 7.000028], [-1.225447, 6.363627, 8.522987], [-3.061992, 6.008636, 10.21946], [5.208933, 0.87824, 13.703522], [6.432338, 2.291547, 15.229596], [5.208259, 0.877025, 16.92252], [2.758562, 2.993295, 13.707647], [3.983327, 4.411714, 15.228778], [2.759004, 2.997951, 16.922656], [-2.138209, 7.24103, 13.705253], [3.371708, 1.229835, 15.22957], [-2.139176, 7.239995, 16.922814], [0.311621, 5.120173, 13.711656], [1.53536, 6.53358, 15.229176], [0.310012, 5.1191, 16.922774], [-0.305829, 1.938986, 13.708182], [0.922167, 3.351133, 15.229568], [-0.301992, 1.937395, 16.923061], [3.372122, 6.177527, 13.704573], [0.310064, 0.170024, 15.228104], [3.371712, 6.179757, 16.921922], [5.819743, 4.059897, 13.705623], [-1.527026, 5.472863, 15.229112], [5.820491, 4.05858, 16.922668]]}}, "run_times": ["r²SCAN+rVV10 relaxation of a free sheet in VASP, on 10×10 k-points (3 atoms): 259 s on 16 vCPUs (AMD EPYC).", "r²SCAN and HSE06 bands of a free sheet in VASP, on 18×18 k-points (3 atoms): 279 s on 16 vCPUs (Intel Xeon).", "r²SCAN bands of a free sheet with spin–orbit coupling in VASP, on 36×36 k-points (3 atoms): 435 s on 16 vCPUs (Intel Xeon).", "r²SCAN+rVV10 search for the stack's spacing in VASP, on 3×3 k-points (42 atoms): 1,555 s on 16 vCPUs (AMD EPYC).", "r²SCAN+rVV10 relaxation of the stack in VASP, on 3×3 k-points (42 atoms): 1,555 s on 16 vCPUs (AMD EPYC).", "r²SCAN+rVV10 energy and dipole of the stack in VASP, on 3×3 k-points (42 atoms): 739 s on 16 vCPUs (Intel Xeon).", "r²SCAN+rVV10 energy and dipole of the stack's lower sheet in VASP, on 3×3 k-points (21 atoms): 401 s on 16 vCPUs (AMD EPYC).", "r²SCAN+rVV10 energy and dipole of the stack's upper sheet in VASP, on 3×3 k-points (21 atoms): 596 s on 16 vCPUs (AMD EPYC)."]}